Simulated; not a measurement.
{"formula": "HfZrO4", "space_group": "P2_1", "property": "a dopant's or impurity's charge states, levels and formation energy", "of": {"defect": "Ti on Zr's site"}, "series": ["Guests on Zr's site in HfZrO4 (P2_1)", "Ti on Zr's site in different crystals"], "results": {"r²SCAN": {"method": {"name": "r²SCAN supercell at one k-point, searched from several starting structures in PBEsol, corrected for its size, and set against HSE06's band edges, with the energies of the states that are stable or nearly so from a larger supercell of 192 atoms", "program": "VASP 6.6.1 for the supercells and the alignment of the band edges, and our DFT code for the host's permittivities, gap in HSE06 and competing phases, with our own scripts for the search, the relaxations and the size correction", "known_error": "As it's run here, against 45 measured levels of 3d metals on a site (19 in Si or Ge), this method was 0.21 eV off on average, or 17% of the gap (101% at worst), and mostly too high, where guessing mid-gap is 24% off. Any that it didn't find in the gap (8) count as at its edge. That missed our pass mark, since it often mistook the change from one guest to another. As it's run here, 30 levels of 3d metals were 0.19 eV from measured ones on average, or 22% of their mean depth, and mostly too high. Any that it didn't find in the gap (1) count as at its edge. The tests of the method as it's run here weren't blind: the calculation, and our rules for which values count, were refined after results on those cases had been seen, though nothing was fitted to them. With earlier builds and no larger supercell, a blind test passed our mark on 28 levels of Ti to Cu, nearly all in tetrahedral semiconductors, whose depths were 0.18 eV from measured ones on average (21% of the mean depth), though both in gaps of over 3.5 eV were 0.8 eV too high. Formation energies were checked only for 8 interstitial 3d metals in Si, and were 0.43 eV (16%) from measured ones on average, and mostly too low.", "formation_energies": "They are VASP's, all lowered by 0.14 eV, which is our DFT code's difference from it on single points at a charge of 0, each with its own elements. That is because VASP's PAW files here are lighter."}, "values": {"host_band_gap_in_HSE06_eV": 5.71, "stable_charges": [2, 0, -1, -2], "transition_levels": [{"charges": "+2/0", "above_valence_band_eV": 0.82, "below_conduction_band_eV": 4.89}, {"charges": "0/-1", "above_valence_band_eV": 3.97, "below_conduction_band_eV": 1.74}, {"charges": "-1/-2", "above_valence_band_eV": 4.92, "below_conduction_band_eV": 0.78}], "formation_energy_with_fermi_level_at_valence_band_top_eV": {"+2": -1.12, "0": 0.52, "-1": 4.49, "-2": 9.42}, "formation_energy_with_fermi_level_in_mid_gap_eV": 0.52, "growth_for_these_energies": {"favours_the_defect": "most", "chemical_potentials_from_elements_at_0_K_eV": {"Ti": -7.8, "Zr": -9.04}, "in_equilibrium_with": ["the phases into which the crystal would decompose, in its place", "solid TiO₂ from the Materials Project", "solid ZrO₂ from the Materials Project"]}, "unpaired_electrons": {"+2": 0, "0": 0, "-1": 1, "-2": 2}, "further_charges_may_be_stable": true}, "bader_charges": {"method": "Bader's partition of r²SCAN's density in our DFT code, on VASP's structures and spins, in units of e. They are usually much smaller than formal charges.", "by_the_cell's_charge": {"+2": {"guest": 2.33, "atom_that_it_replaces": 2.69, "nearest_neighbours": [{"element": "O", "count": 6, "mean_charge": -1.2, "in_the_perfect_crystal": -1.36}]}, "0": {"guest": 2.35, "atom_that_it_replaces": 2.69, "nearest_neighbours": [{"element": "O", "count": 6, "mean_charge": -1.31, "in_the_perfect_crystal": -1.36}]}, "−1": {"guest": 2.06, "atom_that_it_replaces": 2.69, "nearest_neighbours": [{"element": "O", "count": 7, "mean_charge": -1.35, "in_the_perfect_crystal": -1.36}]}, "−2": {"guest": 1.72, "atom_that_it_replaces": 2.69, "nearest_neighbours": [{"element": "O", "count": 7, "mean_charge": -1.36, "in_the_perfect_crystal": -1.36}]}}}, "second_code": {"method": "Our DFT code repeated the stable states in r²SCAN as single points on VASP's structures and spins, with its own PAW files and its own energies of the elements. It then searched each for a lower electronic state, with the spin free and the atoms held. The structures, the band edges, any change in a larger supercell and any hydrogen-like estimate are taken from the first calculation, so those aren't checked.", "levels_above_valence_band": {"(+2/0)": {"VASP_eV": 0.82, "dft_eV": 0.86, "difference_as_percent_of_the_gap": 0.6}, "(0/−1)": {"VASP_eV": 3.97, "dft_eV": 4.0, "difference_as_percent_of_the_gap": 0.5}, "(−1/−2)": {"VASP_eV": 4.92, "dft_eV": 4.99, "difference_as_percent_of_the_gap": 1.2}}, "formation_energy_from_the_elements_in_mid_gap": {"VASP_eV": 1.91, "dft_eV": 1.76, "difference_as_percent": -7.4}, "search_by_charge": {"+2": "It found no state more than 0.05 eV lower.", "0": "It found no state more than 0.05 eV lower.", "−1": "It found no state more than 0.05 eV lower.", "−2": "It found no state more than 0.05 eV lower."}}, "g0w0": {"method": "Our DFT code ran G₀W₀ from r²SCAN, without spin–orbit coupling, on the host's own cell, with a k-mesh of 3×3×3, and on the defect's closed shells, with the supercell's 96 sites and one k-point. A closed shell's quasiparticle gives the level with the atoms held, and our own code corrects that for the cell's size, taking its charge as a point. VASP's energy of the relaxation that follows is added where an electron leaves, and subtracted where one arrives. A level that takes several electrons at once is the mean of its steps. These levels weren't converged in the cell's size or checked against measurements, and a d or f level can depend strongly on the functional from which G₀W₀ starts.", "host's_gap_eV": 6.01, "levels": {"(0/−1)": {"r²SCAN's_level_as_percent_of_HSE06's_gap": 70, "G₀W₀'s_level_above_its_valence_band_eV": 3.88, "as_percent_of_its_gap": 65, "steps": [{"from_charge": 0, "to_charge": -1, "G₀W₀'s_level_with_the_atoms_held_eV": 4.75, "r²SCAN's_relaxation_energy_eV": 0.88, "change_in_a_larger_supercell_eV": 0.02}]}}}}, "HSE06": {"method": {"name": "HSE06 supercell at one k-point, with the atoms relaxed from where r²SCAN left them after a search in PBEsol, and also from where the other hybrid did, and corrected for its size, with r²SCAN's changes of energy in a larger supercell of 192 atoms", "program": "Our DFT code, after the semilocal runs in VASP 6.6.1, with our own scripts for the search, the relaxations and the size correction", "known_error": "As it's run here, against 45 measured levels of 3d metals on a site (19 in Si or Ge), this method was 0.18 eV off on average, or 16% of the gap (101% at worst), where guessing mid-gap is 24% off. Any that it didn't find in the gap (7) count as at its edge. That missed our pass mark, since it often mistook the change from one guest to another. As it's run here, 30 levels of 3d metals were 0.18 eV from measured ones on average, or 21% of their mean depth. Any that it didn't find in the gap (5) count as at its edge. The tests of the method as it's run here weren't blind: the calculation, and our rules for which values count, were refined after results on those cases had been seen, though nothing was fitted to them."}, "values": {"host_band_gap_eV": 5.74, "stable_charges": [2, 0, -1, -2], "transition_levels": [{"charges": "+2/0", "above_valence_band_eV": 1.0, "below_conduction_band_eV": 4.74}, {"charges": "0/-1", "above_valence_band_eV": 3.67, "below_conduction_band_eV": 2.06}, {"charges": "-1/-2", "above_valence_band_eV": 5.15, "below_conduction_band_eV": 0.59}], "capture_of_a_carrier": {"charge_before": -1, "captures": "hole", "zero_phonon_line_eV": 3.67, "relaxation_energy_eV": 1.1, "mean_phonon_energy_meV": 70, "huang_rhys_factor": 15.7, "classical_barrier_to_nonradiative_capture_eV": 1.49, "emission_peak_if_radiative_eV": 2.57, "emission_width_at_300_K_eV": 0.7}, "further_charges_may_be_stable": true}}, "DD-RSH-CAM": {"method": {"name": "DD-RSH-CAM supercell at one k-point, with the atoms relaxed from where r²SCAN left them after a search in PBEsol, and also from where the other hybrid did, and corrected for its size, with r²SCAN's changes of energy in a larger supercell of 192 atoms", "program": "Our DFT code, after the semilocal runs in VASP 6.6.1, with our own scripts for the search, the relaxations and the size correction", "known_error": "As it's run here, against 42 measured levels of 3d metals on a site (19 in Si or Ge), this method was 0.23 eV off on average, or 19% of the gap (89% at worst), where guessing mid-gap is 24% off. Any that it didn't find in the gap (7) count as at its edge. That missed our pass mark, since it often mistook the change from one guest to another. It gave no value for 3 more. As it's run here, 27 levels of 3d metals were 0.44 eV from measured ones on average, or 51% of their mean depth. We count that as a miss. Any that it didn't find in the gap (7) count as at its edge. It gave no value for 3 more, which may be the harder ones. The tests of the method as it's run here weren't blind: the calculation, and our rules for which values count, were refined after results on those cases had been seen, though nothing was fitted to them."}, "values": {"host_band_gap_eV": 6.72, "stable_charges": [2, 0, -1, -2], "transition_levels": [{"charges": "+2/0", "above_valence_band_eV": 1.67, "below_conduction_band_eV": 5.05}, {"charges": "0/-1", "above_valence_band_eV": 4.1, "below_conduction_band_eV": 2.62}, {"charges": "-1/-2", "above_valence_band_eV": 5.78, "below_conduction_band_eV": 0.94}], "capture_of_a_carrier": {"charge_before": -1, "captures": "hole", "zero_phonon_line_eV": 4.1, "relaxation_energy_eV": 1.23, "mean_phonon_energy_meV": 70, "huang_rhys_factor": 17.7, "classical_barrier_to_nonradiative_capture_eV": 1.68, "emission_peak_if_radiative_eV": 2.87, "emission_width_at_300_K_eV": 0.74}, "further_charges_may_be_stable": true}}}, "formation_energy_from_the_elements_in_mid_gap": {"about": "The guest comes from its element at 0 K, and any atom that it replaces returns to its own, so no compound limits their chemical potentials. The Fermi level is in the middle of HSE06's gap, and each method has its own lowest charge there. The elements have r²SCAN's structures and magnetic orders in each method, but for weak moments and moves worth under 0.05 eV, and any change that r²SCAN found in a larger supercell is added in each. Unless it's noted otherwise, the r²SCAN and rev-vdW-DF2 values are VASP's, shifted by our DFT code's difference from it on single points in r²SCAN. The HSE06 value comes from the same code and supercells as its levels, with no dispersion forces. The rev-vdW-DF2 value comes from single points in VASP on r²SCAN's structures and spins, at each charge within 0.5 eV of the lowest in r²SCAN. HSE06's and rev-vdW-DF2's formation energies haven't been checked against measurements. HSE06's value rests on elemental Ti and Zr, and a hybrid is poorly suited to a metal with partly filled d bands.", "r²SCAN": {"program": "VASP, shifted towards our DFT code", "charge": 0, "energy_eV": 1.76}, "HSE06": {"program": "our DFT code", "charge": 0, "energy_eV": 1.77, "by_charge_with_fermi_level_at_valence_band_top_eV": {"+2": -0.22, "0": 1.77, "−1": 5.44, "−2": 10.59}}, "rev-vdW-DF2": {"program": "VASP, shifted towards our DFT code", "charge": 0, "energy_eV": 1.64}, "agreement": {"on_the_sign": "they agree", "spread_eV": 0.13, "spread_as_percent_of_the_mean_size": 8}}, "explaining_quantities": {"about": "These are for the first supercell, and the charges that came out stable, except those whose energy is only an estimate. Each functional relaxes from the last one's structure, and stops once it's predicted to gain under 8 meV more (16 in r²SCAN, after its first step), so distances may be a few hundredths of an Å off its own minimum, or still the last one's. One k-point can split bonds that should be equal, by as much as 6% for a soft centre in a narrow gap, and so a splitting of that size doesn't show a real distortion. A guest's move off its site may be false too. Orbitals are Kohn–Sham ones at the supercell's one k-point, which misses the band edges, and count from that functional's own valence-band top with no correction for the cell's charge, so they aren't transition levels. The nearest atoms needn't all be bonded.", "host_band_edges_on_r²SCAN's_structure_with_the_mean_potentials_aligned": {"r²SCAN": {"valence_band_top_eV": 0.0, "conduction_band_bottom_eV": 4.57}, "HSE06": {"valence_band_top_eV": -0.73, "conduction_band_bottom_eV": 4.98}}, "host_static_permittivity_in_r²SCAN_principal_values": [20.5, 24.6, 25.8], "r²SCAN": {"moments_and_shares": "within VASP's atomic spheres", "nearest_atoms_of_the_replaced_atom_Å": {"O": [2.04, 2.14, 2.14, 2.15, 2.17, 2.27, 2.27]}, "by_charge": {"+2": {"no_atom_moved_in_this_functional": true, "nearest_atoms_Å": {"O": [1.89, 1.94, 1.98, 2.03, 2.03, 2.22, 2.31]}, "guest_off_its_site_Å": 0.36, "largest_move_of_a_host_atom_Å": 1.02, "the_cell's_moment_μB": 0, "highest_filled_orbital": {"eV": -0.09, "percent_on_the_guest": 0}, "lowest_empty_orbital": {"eV": 3.12, "percent_on_the_guest": 52}}, "0": {"no_atom_moved_in_this_functional": true, "nearest_atoms_Å": {"O": [1.88, 2.01, 2.05, 2.06, 2.08, 2.26, 2.38]}, "guest_off_its_site_Å": 0.08, "largest_move_of_a_host_atom_Å": 0.16, "the_cell's_moment_μB": 0, "highest_filled_orbital": {"eV": -0.08, "percent_on_the_guest": 0}, "lowest_empty_orbital": {"eV": 3.3, "percent_on_the_guest": 86}}, "-1": {"no_atom_moved_in_this_functional": true, "nearest_atoms_Å": {"O": [2.03, 2.05, 2.12, 2.14, 2.14, 2.23, 2.4]}, "guest_off_its_site_Å": 0.09, "largest_move_of_a_host_atom_Å": 0.07, "the_cell's_moment_μB": 1, "moment_on_the_guest_μB": 0.88, "highest_filled_orbital": {"eV": 3.28, "percent_on_the_guest": 87}, "lowest_empty_orbital": {"eV": 4.0, "percent_on_the_guest": 84}}, "-2": {"nearest_atoms_Å": {"O": [2.12, 2.13, 2.18, 2.21, 2.22, 2.26, 2.39]}, "guest_off_its_site_Å": 0.07, "largest_move_of_a_host_atom_Å": 0.11, "the_cell's_moment_μB": 2, "moment_on_the_guest_μB": 1.48, "highest_filled_orbital": {"eV": 4.11, "percent_on_the_guest": 82}, "lowest_empty_orbital": {"eV": 4.61, "percent_on_the_guest": 1}}}}, "HSE06": {"moments_and_shares": "Hirshfeld's and Voronoi's, in our DFT code", "nearest_atoms_of_the_replaced_atom_Å": {"O": [2.04, 2.13, 2.14, 2.15, 2.16, 2.25, 2.26]}, "by_charge": {"+2": {"nearest_atoms_Å": {"O": [1.94, 1.94, 2.0, 2.02, 2.22, 2.29]}, "guest_off_its_site_Å": 0.38, "largest_move_of_a_host_atom_Å": 1.02, "the_cell's_moment_μB": 0, "highest_filled_orbital": {"eV": -0.1, "percent_on_the_guest": 0}, "lowest_empty_orbital": {"eV": 4.76, "percent_on_the_guest": 72}}, "0": {"nearest_atoms_Å": {"O": [1.86, 1.99, 2.04, 2.04, 2.06, 2.25, 2.39]}, "guest_off_its_site_Å": 0.08, "largest_move_of_a_host_atom_Å": 0.17, "the_cell's_moment_μB": 0, "highest_filled_orbital": {"eV": -0.09, "percent_on_the_guest": 0}, "lowest_empty_orbital": {"eV": 4.73, "percent_on_the_guest": 74}}, "-1": {"nearest_atoms_Å": {"O": [2.04, 2.05, 2.13, 2.13, 2.14, 2.23, 2.41]}, "guest_off_its_site_Å": 0.09, "largest_move_of_a_host_atom_Å": 0.07, "the_cell's_moment_μB": 1, "moment_on_the_guest_μB": 0.88, "highest_filled_orbital": {"eV": 2.58, "percent_on_the_guest": 79}, "lowest_empty_orbital": {"eV": 5.53, "percent_on_the_guest": 64}}, "-2": {"nearest_atoms_Å": {"O": [2.15, 2.18, 2.2, 2.24, 2.25, 2.27, 2.42]}, "guest_off_its_site_Å": 0.07, "largest_move_of_a_host_atom_Å": 0.13, "the_cell's_moment_μB": 2, "moment_on_the_guest_μB": 1.61, "highest_filled_orbital": {"eV": 4.28, "percent_on_the_guest": 76}, "lowest_empty_orbital": {"eV": 5.81, "percent_on_the_guest": 0}}}}, "DD-RSH-CAM": {"moments_and_shares": "Hirshfeld's and Voronoi's, in our DFT code", "nearest_atoms_of_the_replaced_atom_Å": {"O": [2.03, 2.12, 2.12, 2.13, 2.16, 2.25, 2.29]}, "by_charge": {"+2": {"nearest_atoms_Å": {"O": [1.84, 1.93, 1.94, 1.99, 2.0, 2.28, 2.31]}, "guest_off_its_site_Å": 0.39, "largest_move_of_a_host_atom_Å": 1.07, "the_cell's_moment_μB": 0, "highest_filled_orbital": {"eV": -0.09, "percent_on_the_guest": 0}, "lowest_empty_orbital": {"eV": 6.01, "percent_on_the_guest": 55}}, "0": {"nearest_atoms_Å": {"O": [1.83, 1.92, 2.02, 2.02, 2.03, 2.24, 2.68]}, "guest_off_its_site_Å": 0.17, "largest_move_of_a_host_atom_Å": 0.22, "the_cell's_moment_μB": 0, "highest_filled_orbital": {"eV": -0.09, "percent_on_the_guest": 0}, "lowest_empty_orbital": {"eV": 6.1, "percent_on_the_guest": 69}}, "-1": {"nearest_atoms_Å": {"O": [2.02, 2.06, 2.12, 2.14, 2.14, 2.22, 2.48]}, "guest_off_its_site_Å": 0.1, "largest_move_of_a_host_atom_Å": 0.08, "the_cell's_moment_μB": 1, "moment_on_the_guest_μB": 0.9, "highest_filled_orbital": {"eV": 2.07, "percent_on_the_guest": 78}, "lowest_empty_orbital": {"eV": 6.79, "percent_on_the_guest": 18}}, "-2": {"nearest_atoms_Å": {"O": [2.16, 2.18, 2.2, 2.25, 2.25, 2.28, 2.45]}, "guest_off_its_site_Å": 0.06, "largest_move_of_a_host_atom_Å": 0.14, "the_cell's_moment_μB": 2, "moment_on_the_guest_μB": 1.67, "highest_filled_orbital": {"eV": 4.21, "percent_on_the_guest": 79}, "lowest_empty_orbital": {"eV": 6.82, "percent_on_the_guest": 0}}}}}, "structure": {"host": {"relaxed_in": "r²SCAN", "relaxed_by": "our DFT code", "cell": {"a": 5.051, "b": 5.078, "c": 5.266, "beta": 90.03}, "sites": [["Hf", "2a", 0.2324, 0, 0.032], ["Zr", "2a", 0.234, 0.501, 0.4687], ["O", "2a", 0.0368, 0.2497, 0.7328], ["O", "2a", 0.0386, 0.7501, 0.7708], ["O", "2a", 0.428, 0.1385, 0.3663], ["O", "2a", 0.4337, 0.6431, 0.1328]], "starting_structure": "an ordered model of a disordered alloy, made by putting other elements into a structure from the Materials Project or the Crystallography Open Database and relaxing it with the learned potential PET-OMat"}, "defect_in_r²SCAN": {"supercell_vectors_Å": [[-0.005, 0.0, 10.532], [10.099, 0.0, 5.265], [-0.002, 10.155, 5.266]], "the_16_nearest_atoms_from_the_guest_by_charge_Å": {"+2": [["O", -0.74, -1.07, 1.36], ["O", 1.65, 1.02, -0.04], ["O", -1.11, -1.07, -1.24], ["O", -1.03, 1.41, -1.04], ["O", 1.19, -1.57, -0.5], ["O", -0.63, 1.4, 1.59], ["O", 1.43, 0.96, -1.53], ["O", 1.92, -1.49, 2.07], ["Zr", -2.11, -2.4, 0.36], ["O", -3.0, 0.88, 0.89], ["Hf", 0.31, -2.35, -2.28], ["Hf", -2.07, 0.2, -2.64], ["Hf", -2.06, 0.19, 2.67], ["Zr", -2.05, 2.72, 0.35], ["Hf", 0.25, 2.81, -2.29], ["Zr", 2.95, -2.33, 0.35]], "0": [["O", 1.51, 0.67, 0.89], ["O", 0.91, -1.72, -0.48], ["O", -1.35, 1.23, -0.94], ["O", 0.94, 0.71, -1.69], ["O", -1.0, -1.19, 1.38], ["O", -1.43, -1.25, -1.23], ["O", -1.07, 1.31, 1.67], ["O", 1.63, -1.82, 2.15], ["Hf", -0.07, -2.51, -2.25], ["Hf", -0.06, 2.53, -2.23], ["O", 0.92, 3.27, -0.5], ["Zr", -2.39, -2.48, 0.37], ["Zr", -2.41, 2.54, 0.38], ["Hf", -2.41, 0.0, -2.57], ["Hf", -2.4, 0.03, 2.66], ["O", -3.42, 0.72, 0.93]], "-1": [["O", 0.94, -1.74, -0.47], ["O", 1.64, 0.77, 0.95], ["O", -1.35, 1.3, -0.99], ["O", -0.98, -1.2, 1.47], ["O", 1.04, 0.84, -1.67], ["O", -1.43, -1.24, -1.19], ["O", -1.04, 1.35, 1.68], ["O", 1.67, -1.77, 2.17], ["Hf", -0.03, -2.46, -2.22], ["Hf", -0.01, 2.58, -2.21], ["Zr", -2.35, -2.44, 0.4], ["Hf", -2.35, 0.06, -2.54], ["Zr", -2.36, 2.57, 0.39], ["O", 0.97, 3.34, -0.48], ["Hf", -2.35, 0.06, 2.67], ["O", -3.37, 0.76, 0.94]], "-2": [["O", 1.74, 0.74, 0.95], ["O", 1.01, -1.8, -0.52], ["O", -0.97, -1.24, 1.51], ["O", -1.41, 1.32, -1.08], ["O", 1.09, 0.86, -1.73], ["O", -1.42, -1.28, -1.2], ["O", -1.03, 1.35, 1.68], ["O", 1.71, -1.8, 2.17], ["Hf", 0.01, -2.48, -2.21], ["Hf", 0.01, 2.55, -2.21], ["Zr", -2.31, -2.45, 0.39], ["Hf", -2.31, 0.05, -2.55], ["Zr", -2.31, 2.54, 0.37], ["Hf", -2.31, 0.04, 2.66], ["O", 1.01, 3.36, -0.5], ["O", -3.35, 0.74, 0.93]]}}}, "notes": {"on all the methods": ["Charges from +2 to −4 were calculated, in a supercell of 96 atoms whose images lie 10.5 Å apart. There, at one mean-value k-point, away from Γ, VASP relaxed 89 defect structures with PBEsol, and then, with r²SCAN, the best at each charge that the defect held. A relaxation stops, often at its first step in the second functional, once it is predicted to gain under 4 meV more in the first or 8 meV in the second (16 after its first step), and that gain is counted. One that runs out of steps may have up to 50 meV left. The size correction (after Kumagai and Oba) uses a static permittivity of 20 to 26 by axis. Of the structures in PBEsol, 24 began from random distortions, at charges of +2, 0, −1 and −2, and eight of these came to no usable end. Where PBEsol left other forms near the best there, the lowest few were relaxed in r²SCAN too. That stage found no clearly lower state that is counted.", "The search didn't go past a charge of +2, at which two O are bonded to each other. Such a state can often take a further hole, so a higher charge may be stable.", "An electron that might trap itself beside it wasn't sought.", "This Ti has no valence electron left to give once the defect's charge is 0, so at +2 the further holes are on the host's atoms.", "Only the nearest neighbours are listed, so longer bonds may be left out.", "Every value leaves out spin–orbit coupling, which in r²SCAN narrows the host's gap by 0.03 eV (1%).", "The host was relaxed with its symmetry kept. On a coarser k-mesh that both codes took, VASP's gap with the supercell's PAW files differs from our DFT code's in HSE06 by −0.027 eV (−0.5%), and in DD-RSH-CAM by −0.045 eV (−0.7%). The conduction-band bottom is set by our DFT code's gap, so depths below it from VASP's cells would change by as much against VASP's own.", "DD-RSH-CAM's share of exact exchange comes from the electronic permittivity in r²SCAN, and wasn't made self-consistent. Fitted to the screening in the random-phase approximation on r²SCAN's bands, its inverse range is 1.51 Å⁻¹.", "The search can still miss a lower structure. In 91 settled defects of a random sample, twelve further random starting structures at each charge that they held lowered the least energy at some Fermi level by over 0.1 eV in 11, in r²SCAN's first supercell. The median of those falls was 0.4 eV (17% of the gap), and the largest 1.9 eV. Counting unstable charges too, 27 of 424 states fell by over 0.1 eV. This record's values include no such further random structures.", "To scale any error here, 0.1 eV is 1.8% of this crystal's gap in HSE06. The tests and other runs of ours that the methods' notes cite mostly used earlier builds of the programs."], "on r²SCAN": ["Aligned by the mean electrostatic potential, HSE06's valence-band top lies 0.73 eV below r²SCAN's, and its conduction-band bottom 0.41 eV above r²SCAN's, whose gap is 4.57 eV with the supercell's settings. Unless it is said below, a deep level stays put while those edges move, so its depth changes by that edge's shift.", "With r²SCAN, VASP also relaxed the states that are stable or nearly so in a larger supercell, of 192 atoms whose images lie 14.3 Å apart, and corrected them likewise. That changed their energies by −0.01 eV at +2, +0.01 eV at +1 with the hole trapped, 0.00 eV at 0, +0.01 eV at −1 and +0.06 eV at −2. The results include those changes, while the structures and the relaxation that follows a capture are the first cell's. Any other charge takes the change of the nearest one that was repeated without a trapped carrier. Counting from the valence-band top, the first cell alone gave (+2/0) at 0.82 eV; (0/−1) at 3.95 eV; (−1/−2) at 4.88 eV.", "The level (+2/0) takes more than one electron at once (negative U), and there the charge +1 lies 0.14 eV higher with its hole self-trapped (and its self-interaction taken out).", "At a charge of 0, it has 7 O at 1.88 to 2.38 Å, where Zr had 7 O at 2.04 to 2.26 Å. At a charge of −1, with one unpaired electron and 92% of the atoms' spin on one Ti, it has 7 O at 2.03 to 2.40 Å, where Zr had 7 O at 2.04 to 2.26 Å. At a charge of +2, it has 7 O at 1.89 to 2.31 Å, where Zr had 7 O at 2.04 to 2.26 Å, and lies 0.4 Å off the site, and one O atom has moved 1.0 Å off its site, and two O have formed a bond of 1.51 Å. At a charge of −2, with two unpaired electrons and 83% of the atoms' spin on one Ti, it has 7 O at 2.12 to 2.39 Å, where Zr had 7 O at 2.04 to 2.26 Å.", "These energies put the crystal 19 meV per atom above its competing phases of other formulas, which is within the functional's error, so it is taken as level with them, which narrows the chemical potentials' range or fixes them.", "Of that relaxation, 0.31 eV is the correction for the cell's size, mostly for the ions' polarisation beyond it. The motion and its forces are only those within the cell. By the forces that set off that motion, the phonons' mean energy is 68 meV, and so the Huang–Rhys factor is 13. That makes the band 0.57 eV wide at half its height in the cold, and 0.61 eV at 300 K. The two states' parabolas cross 2.9 eV up, which is the classical barrier to capture without light. Any error in HSE06's gap passes into these energies. Stiff modes rule the phonons' mean energy, so the Huang–Rhys factor is a lower bound. This isn't the light of a transition within Ti's own d or f shells, which wasn't calculated. The hole is taken from its band's edge, though by this method it first traps itself in this crystal, by 0.58 eV, which would lower the zero-phonon line by as much. In our tests of an earlier version of this method in GaN, emission peaks were 0.15 to 0.9 eV too low, or 4 to 26% of its gap.", "Where Ti has a partly filled d or f shell, its levels are less sure, since r²SCAN misplaces such a shell.", "With the Fermi level at the valence-band top, the formation energy is −0.16 eV at a charge of +1. By these runs that charge is never stable.", "O₂ is taken as no richer than at 1000 K and 1 bar, and all else is at 0 K. With the Fermi level less than 0.56 eV above the valence-band top, or less than 1.21 eV below the conduction-band bottom, its energy is below zero, so it would form until it had pushed the Fermi level back.", "By this method, but for the move of the valence-band top to HSE06's, the last hole at a charge of +2 is bound hardly more deeply, if at all, than one that traps itself in the perfect crystal, which gains 0.58 eV with its self-interaction avoided. So it may belong or pass to the host, and that charge may not be stable. HSE06 often makes so wide a gap too narrow, by a few tenths of an eV or, in the widest, by over 2 eV, so levels may lie further from one edge or both than is given, and one just inside the true gap may be missed. The edges' error also passes into the formation energies of charged states, and of those with a shallow or localised carrier.", "At a charge of +2, some of the holes are in a bond between the host's own O atoms. In r²SCAN the lowest such bond that we found in the perfect crystal, calculated likewise, has its own level (+2/0) 0.51 eV above the valence-band top. To move two of the defect's holes into one far away would cost 0.62 eV at +2.", "The chemical potentials rest on energies at 0 K in r²SCAN, by our DFT code, of the elements, the host and any competing phases, each relaxed within its symmetry and searched for lower magnetic states in small cells. Those phases were picked from lists of known and predicted crystals by earlier calculations and learned potentials' estimates, so one may have been missed. Unmeasured cells that seem to be only the host with a little of the guest weren't counted.", "The formation energy depends only on the difference between the two chemical potentials, and other pairs may give the same."], "on HSE06": ["Our DFT code then relaxed the perfect cell and six of the defect's structures in HSE06, on the same lattice. The perfect cell's atoms moved by up to 0.02 Å, which gained 0.13 eV, and the defect's structures were given the same moves beforehand. The valence-band top and the gap of 5.74 eV are HSE06's by our DFT code for the crystal's own cell, whose atoms were relaxed likewise, but on a k-mesh and with its symmetry kept. That widened the gap by 0.03 eV.", "At each structure's end our DFT code searched for a lower electronic state, with the net spin free. The atoms were held in that search, so it can miss a state that is lower only once they have moved. For the states that count it found none more than 0.03 eV lower.", "At a charge of 0 the defect was also relaxed from the structure and spin that it has in DD-RSH-CAM, which gave no clearly lower state that it holds tightly.", "With r²SCAN, VASP also relaxed the states that are stable or nearly so in a larger supercell, of 192 atoms whose images lie 14.3 Å apart, and corrected them likewise. That changed their energies by −0.01 eV at +2, +0.01 eV at +1, 0.00 eV at 0, +0.01 eV at −1 and +0.06 eV at −2. HSE06 wasn't run in that cell, and its energies at those charges are given the same changes. Any other charge takes the change of the nearest one that was repeated without a trapped carrier. Where its own hole is spread and not trapped, that state takes the change of the one without it.", "As the Fermi level rises through the gap, the defect's charge goes from +2 to 0, then −1, then −2. (+2/0) lies 1.00 eV above the valence-band top and 4.74 eV below the conduction-band bottom. It takes more than one electron at once (negative U), and there the charge +1 lies 0.47 eV higher. (0/−1) lies 3.67 eV above the valence-band top and 2.06 eV below the conduction-band bottom. (−1/−2) lies 5.15 eV above the valence-band top and 0.59 eV below the conduction-band bottom.", "At a charge of 0, it has 7 O at 1.86 to 2.39 Å, where Zr had 7 O at 2.03 to 2.26 Å. At a charge of −1, with one unpaired electron and 88% of the atoms' spin on one Ti, it has 7 O at 2.04 to 2.41 Å, where Zr had 7 O at 2.03 to 2.26 Å. At a charge of −2, with two unpaired electrons and 81% of the atoms' spin on one Ti, it has 7 O at 2.15 to 2.42 Å, where Zr had 7 O at 2.03 to 2.26 Å.", "The defect's own relaxation in HSE06 gained 0.05 eV at +2, 0.02 eV at +1, 0.01 eV at 0, 0.02 eV at −1 and 0.06 eV at −2.", "At a charge of −1 the defect can capture a hole from the valence-band top, which frees 3.67 eV. The atoms then move, by 1.7 amu^½ Å in mass-weighted distance, and give 1.10 eV to phonons, so the emission peaks at 2.57 eV. Of that relaxation, 0.32 eV is the correction for the cell's size, mostly for the ions' polarisation beyond it. The motion and its forces are only those within the cell. By the forces that set off that motion, the phonons' mean energy is 70 meV, and so the Huang–Rhys factor is 16. That makes the band 0.66 eV wide at half its height in the cold, and 0.70 eV at 300 K. The two states' parabolas cross 1.5 eV up, which is the classical barrier to capture without light. Any error in HSE06's gap passes into these energies. Stiff modes rule the phonons' mean energy, so the Huang–Rhys factor is a lower bound. This isn't the light of a transition within Ti's own d or f shells, which wasn't calculated. This hybrid's light, as it's calculated here, wasn't checked against measurement.", "Where Ti has a partly filled d or f shell, its levels are less sure, since its starting structures and spins come from semilocal functionals, and a hybrid too can misplace such a shell.", "In the study in r²SCAN, but for the move of the valence-band top to HSE06's, the last hole at a charge of +2 is bound hardly more deeply, if at all, than one that traps itself in the perfect crystal, which gains 0.58 eV with its self-interaction avoided. So it may belong or pass to the host, and that charge may not be stable. HSE06 often makes so wide a gap too narrow, by a few tenths of an eV or, in the widest, by over 2 eV, so levels may lie further from one edge or both than is given, and one just inside the true gap may be missed.", "At a charge of +2, some of the holes are in a bond between the host's own O atoms. In HSE06 the lowest such bond that we found in the perfect crystal, calculated likewise, has its own level (+2/0) 0.65 eV above the valence-band top. To move two of the defect's holes into one far away would cost 0.69 eV at +2."], "on DD-RSH-CAM": ["Our DFT code then relaxed the perfect cell and six of the defect's structures in DD-RSH-CAM, on the same lattice. The perfect cell's atoms moved by up to 0.06 Å, which gained 0.25 eV, and the defect's structures were given the same moves beforehand. The valence-band top and the gap of 6.72 eV are DD-RSH-CAM's by our DFT code for the crystal's own cell, whose atoms were relaxed likewise, but on a k-mesh and with its symmetry kept. That widened the gap by 0.06 eV. DD-RSH-CAM's share of exact exchange falls from 100% at short range to 20% at long range, which is the inverse of the crystal's electronic permittivity, and is half way between at 0.3 Å. Where a band edge is made of d levels whose shell isn't full, DD-RSH-CAM's gap can be far too wide: by 1 to 3 eV in the monoxides from MnO to NiO (Liu et al., 2020, J. Phys.: Condens. Matter 32, 015502). In our tests it is 0.7 eV too wide in TiO₂, whose shell is empty, and in LiCoO₂, whose cobalt has no moment, it is 6.5 eV where HSE06 gives 4.2.", "At each structure's end our DFT code searched for a lower electronic state, with the net spin free. The atoms were held in that search, so it can miss a state that is lower only once they have moved. For the states that count it found none more than 0.03 eV lower.", "At a charge of 0 the defect was also relaxed from the structure and spin that it has in HSE06, which gave no clearly lower state that it holds tightly.", "With r²SCAN, VASP also relaxed the states that are stable or nearly so in a larger supercell, of 192 atoms whose images lie 14.3 Å apart, and corrected them likewise. That changed their energies by −0.01 eV at +2, +0.01 eV at +1, 0.00 eV at 0, +0.01 eV at −1 and +0.06 eV at −2. DD-RSH-CAM wasn't run in that cell, and its energies at those charges are given the same changes. Any other charge takes the change of the nearest one that was repeated without a trapped carrier. Where its own hole is spread and not trapped, that state takes the change of the one without it.", "As the Fermi level rises through the gap, the defect's charge goes from +2 to 0, then −1, then −2. (+2/0) lies 1.67 eV above the valence-band top and 5.05 eV below the conduction-band bottom. It takes more than one electron at once (negative U), and there the charge +1 lies 0.40 eV higher. (0/−1) lies 4.10 eV above the valence-band top and 2.62 eV below the conduction-band bottom. (−1/−2) lies 5.78 eV above the valence-band top and 0.94 eV below the conduction-band bottom.", "That puts (+2/0) 4.89 eV, (0/−1) 1.74 eV and (−1/−2) 0.78 eV below HSE06's conduction-band bottom.", "At a charge of 0, it has 6 O at 1.83 to 2.24 Å, where Zr had 7 O at 2.03 to 2.29 Å (of which 1 O is now 2.68 Å away). At a charge of −1, with one unpaired electron and 89% of the atoms' spin on one Ti, it has 7 O at 2.02 to 2.48 Å, where Zr had 7 O at 2.03 to 2.29 Å. At a charge of +2, it has 7 O at 1.84 to 2.31 Å, where Zr had 7 O at 2.03 to 2.29 Å, and lies 0.4 Å off the site, and one O atom has moved 1.1 Å off its site, and two O have formed a bond of 1.43 Å. At a charge of −2, with two unpaired electrons and 84% of the atoms' spin on one Ti, it has 7 O at 2.16 to 2.45 Å, where Zr had 7 O at 2.03 to 2.29 Å.", "The defect's own relaxation in DD-RSH-CAM gained 0.09 eV at +2, 0.05 eV at +1, 0.07 eV at 0, 0.03 eV at −1 and 0.12 eV at −2.", "At a charge of −1 the defect can capture a hole from the valence-band top, which frees 4.10 eV. The atoms then move, by 2.5 amu^½ Å in mass-weighted distance, and give 1.23 eV to phonons, so the emission peaks at 2.87 eV. Of that relaxation, 0.32 eV is the correction for the cell's size, mostly for the ions' polarisation beyond it. The motion and its forces are only those within the cell. By the forces that set off that motion, the phonons' mean energy is 70 meV, and so the Huang–Rhys factor is 18. That makes the band 0.69 eV wide at half its height in the cold, and 0.74 eV at 300 K. The two states' parabolas cross 1.7 eV up, which is the classical barrier to capture without light. Any error in DD-RSH-CAM's gap passes into these energies. Stiff modes rule the phonons' mean energy, so the Huang–Rhys factor is a lower bound. This isn't the light of a transition within Ti's own d or f shells, which wasn't calculated. This hybrid's light, as it's calculated here, wasn't checked against measurement.", "Where Ti has a partly filled d or f shell, its levels are less sure, since its starting structures and spins come from semilocal functionals, and a hybrid too can misplace such a shell.", "In the study in r²SCAN, but for the move of the valence-band top to HSE06's, the last hole at a charge of +2 is bound hardly more deeply, if at all, than one that traps itself in the perfect crystal, which gains 0.58 eV with its self-interaction avoided. So it may belong or pass to the host, and that charge may not be stable.", "At a charge of +2, some of the holes are in a bond between the host's own O atoms. In DD-RSH-CAM the lowest such bond that we found in the perfect crystal, calculated likewise, has its own level (+2/0) 1.34 eV above the valence-band top. To move two of the defect's holes into one far away would cost 0.66 eV at +2."]}, "run_times": ["HSE06 single point, with a search for lower states, in our DFT code, 2 runs (96 atoms): 369 to 774 s each on 8 vCPUs (AMD EPYC, Intel Xeon).", "HSE06 relaxation, with a search for lower states, in our DFT code, 7 runs (96 atoms): 505 to 1,888 s each on 8 vCPUs (AMD EPYC).", "HSE06 band edges of the host in our DFT code (12 atoms): 17 s on 16 vCPUs (AMD EPYC).", "HSE06 relaxation of the host's own cell in our DFT code (12 atoms): 60 s on 8 vCPUs (Intel Xeon).", "HSE06 band edges of the host in our DFT code (12 atoms): 54 s on 8 vCPUs (Intel Xeon).", "DD-RSH-CAM single point, with a search for lower states, in our DFT code, 2 runs (96 atoms): 627 to 1,252 s each on 8 vCPUs (AMD EPYC).", "DD-RSH-CAM relaxation, with a search for lower states, in our DFT code, 7 runs (96 atoms): 1,147 to 4,420 s each on 8 vCPUs (AMD EPYC, Intel Xeon).", "DD-RSH-CAM band edges of the host in our DFT code (12 atoms): 31 s on 16 vCPUs (AMD EPYC).", "DD-RSH-CAM relaxation of the host's own cell in our DFT code (12 atoms): 119 s on 8 vCPUs (AMD EPYC).", "DD-RSH-CAM band edges of the host in our DFT code (12 atoms): 67 s on 8 vCPUs (AMD EPYC).", "HSE06 single point of a reference in our DFT code, 2 runs (2 atoms): 37 to 41 s each on 8 vCPUs (AMD EPYC).", "r²SCAN single point, with a search for lower states, in our DFT code, 5 runs (96 atoms): 56 to 178 s each on 8 vCPUs (AMD EPYC, Intel Xeon).", "r²SCAN single point of a reference in our DFT code, 2 runs (2 atoms): 6 to 8 s each on 8 vCPUs (AMD EPYC).", "G₀W₀ of the host in our DFT code (12 atoms): 27 s on 16 vCPUs (AMD EPYC).", "G₀W₀ of a doped supercell in our DFT code (96 atoms): 109 s on 16 vCPUs (AMD EPYC)."]}